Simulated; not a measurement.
{"formula": "Pd3PtAu", "space_group": "P2_1/c", "property": "Mössbauer parameters", "of": {"nucleus": "197Au"}, "method": {"name": "r²SCAN", "program": "dft", "known_error": "Those of linear gold(I) were 11 to 38% too small, and those of square-planar gold(III) up to 1.9 mm/s off, most of all where the measured one is near zero. These runs use the DFT code's usual PAW data, as the ground state did."}, "notes": ["The hyperfine field rests on the calculated magnetic order, leaves out its orbital and dipolar parts, which can be as large, and isn't given as a value. It has hardly been tested at this nucleus, and may be several times off.", "Spin–orbit coupling is left out, which can move the gradients at and beside Pt and Au. In our tests it moved some heavy elements' by next to nothing, and Bi's in Bi₂Se₃ by over half.", "The gradients are those of the magnetic state, whose order, uneven filling of the orbitals or slight distortion can give a site a gradient or an asymmetry that the structure's symmetry forbids."], "caution": "The crystal's structure or ground state is in some doubt; see the notes after the results.", "values": {"sites": {"Au": {"isomer_shift_mm_per_s": null, "quadrupole_splitting_mm_per_s": -0.12, "Vzz_1e21_V_per_m2": -1.1, "asymmetry": 0.6, "Vzz_axis": "at 86° to its shortest bond (to Pd)", "contact_hyperfine_field_T": null}}}, "structure": {"cell": {"a": 6.835, "b": 5.599, "c": 9.282, "beta": 119.22}, "sites": [["Pd", "4e", 0.0029, 0.1258, 0.2487], ["Pd", "4e", 0.1942, 0.6239, 0.0487], ["Pd", "4e", 0.3992, 0.1251, 0.851], ["Pt", "4e", 0.1934, 0.1233, 0.0456], ["Au", "4e", 0.4029, 0.6275, 0.8486]], "relaxed_in": "r²SCAN", "starting_structure": "a calculated one from the Alexandria database"}, "ground_state": {"method": "r²SCAN", "program": "dft", "energy_above_hull_meV_per_atom": 27, "magnetic_order": "ferromagnetic"}, "notes_on_the_results": {"notes": ["The parameters are for atoms at rest. Velocities are for the γ ray of 77.3 keV. The splitting has the sign of eQVzz, for the ground level's tabulated quadrupole moment Q of +547 mb (Stone, IAEA, INDC(NDS)-0833, 2021).", "At Au the isomer shift comes out as +0.68 mm/s.", "At Au the calculation gives a contact hyperfine field of −21.6 T, counted as positive along the crystal's net spin moment.", "By Löwdin's projections in the DFT code, Au's d orbitals hold 9.70 electrons, and dxy + dx²−y² − (dxz + dyz)/2 − dz² is +0.01, with z along the axis of Vzz. These counts move charge from anions to cations, so they compare only between sites with like neighbours, and to about 0.03 electron. A positive imbalance makes Vzz more positive, but uneven p orbitals, which aren't counted, often outweigh it.", "The isomer shift is against a source in Pt, from the density at the nucleus by a straight line that is fitted to the measured shifts of 12 sites. It misses those by nearly a fifth of their range, so the shift isn't given as a value.", "The remaining notes are on the crystal's structure and ground state.", "DFT often gives a metal weak moments that the real one lacks, so this one's may not be real.", "The moments vanish in a run with spin–orbit coupling, so the magnetic order that is given may exist only without it."]}, "run_times": {"this_property": ["r²SCAN single point with electric field gradients (20 atoms, 616 k-points, spin-polarised): 5.3 min on 16 vCPUs (Intel Xeon).", "r²SCAN single point with electric field gradients on a coarser k-mesh as a check (20 atoms, 288 k-points, spin-polarised): 3.3 min on 16 vCPUs (Intel Xeon).", "r²SCAN single point (20 atoms, 288 k-points, spin-polarised): 2.8 min on 16 vCPUs (Intel Xeon).", "Together these used 3.0 vCPU-hours."]}}